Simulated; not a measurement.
{"formula": "NiSnTaO6", "space_group": "P4_2nm", "property": "Bader charges", "method": {"name": "r²SCAN+U (U = 2.4 eV on Ni), with Bader's analysis of the density", "program": "our DFT code", "known_error": "In our tests on over 100 crystals, our DFT code's and VASP's mean charges of an element differed by 0.01 e in the median, and by about 0.3 e at most, in perchlorates, where our DFT code's match a calculation with all the electrons."}, "notes": ["A Bader charge is not an oxidation state: in a salt it's usually smaller, and in an alloy it also counts how the atoms share the space.", "Our own script averages the atoms' charges, and gives any maximum of the density on a bond between two like atoms of a non-metal or metalloid to those atoms.", "The values leave out spin–orbit coupling.", "The remaining notes are on the crystal's structure and ground state.", "In our tests on oxides, the gap in r²SCAN with a U missed measured ones by 0.5 eV on average, and was about as often too wide as too narrow.", "r²SCAN+U can choose the wrong magnetic order, or give one to a crystal that really has none."], "values": {"mean_charges_e": {"Ni": 1.53, "Sn": 2.62, "Ta": 3.05, "O": -1.2}, "mean_basin_volumes_Å3": {"Ni": 7.7, "Sn": 9.8, "Ta": 9.0, "O": 12.4}}, "structure": {"cell": {"a": 4.704, "c": 9.103}, "sites": [["Ni", "2a", 0, 0, 0], ["Sn", "2a", 0, 0, 0.3329], ["Ta", "2a", 0, 0, 0.6646], ["O", "4c", 0.1877, 0.1877, 0.8354], ["O", "4c", 0.1951, 0.1951, 0.1599], ["O", "4c", 0.1965, 0.1965, 0.5067]], "relaxed_in": "r²SCAN+U (U = 2.4 eV on Ni)", "starting_structure": "a calculated one from the Alexandria database"}, "ground_state": {"method": "r²SCAN+U", "program": "our DFT code", "energy_above_hull_meV_per_atom": 105, "magnetic_order": "ferromagnetic"}, "run_times": {"this_property": ["Our DFT code, r²SCAN+U single point with Bader charges (18 atoms, 200 k-points, spin-polarised): 2.5 min on 4 vCPUs (AMD EPYC)."]}}